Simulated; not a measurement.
{"formula": "K2YbNb6Cl18", "space_group": "R-3", "property": "magnetic ordering temperature, exchange couplings and magnons", "method": {"name": "r²SCAN linear response, with a classical Monte Carlo", "program": "The DFT code and UppASD 6.0.2", "known_error": "Our tests had too few crystals with such spins to give its error, but a weak ferromagnet's temperature can be over ten times too high."}, "notes": ["These values belong to the calculated collinear order, which may well not be the real one, and another order would have others.", "The spins are turned slightly, with all the electrons free to relax, and the energy is mapped on E = −Σ J e·e over pairs of unit vectors, so a positive J favours parallel spins.", "The response is on a k-mesh of 180 points, with 282 empty bands and a smearing of 0.1 eV.", "The remaining notes are on the crystal's structure and ground state.", "r²SCAN binds trivalent Yb too weakly, by about 0.6 eV for each Yb atom beyond its usual error, and divalent YbCl₂ by 0.4, in our tests against measurement.", "r²SCAN can give a metal moments that are too large, or that the real one lacks, and can choose the wrong order."], "caution": "Some of these results are doubtful; see the notes after them.", "structure": {"cell": {"a": 9.318, "c": 25.743}, "sites": [["K", "6c", 0, 0, 0.2773], ["Yb", "3a", 0, 0, 0], ["Nb", "18f", 0.038, 0.1969, 0.5463], ["Cl", "18f", 0.0343, 0.2554, 0.9396], ["Cl", "18f", 0.0446, 0.2317, 0.39], ["Cl", "18f", 0.0582, 0.247, 0.1671]], "relaxed_in": "r²SCAN", "starting_structure": "a guess, made by putting other elements into another crystal's structure, and relaxing or resizing it with learned potentials"}, "values": {"curie_temperature_K": null}, "ground_state": {"method": "r²SCAN", "program": "dft", "energy_above_hull_meV_per_atom": 0, "magnetic_order": "ferrimagnetic", "kind_of_order_is_decided_in_this_method": false}, "notes_on_the_results": {"notes": ["Because of the f moments of Yb, none of the figures below is given as a value.", "An oxide or a halide without a gap is often a false metal, whose couplings can be far from the real crystal's.", "In this calculation it is a metal. Its spins are Yb 0.29 μB, within atomic spheres. The moment on Nb (0.18 μB) counts as induced, and not as a spin. Spin–orbit coupling is left out, and the functional describes the f moments of Yb badly, so what follows may be far from the truth.", "No coupling reaches 0.01 meV, so its spins are as good as free, and there are no values.", "The remaining notes are on the crystal's structure and ground state.", "The magnetic order is undecided, since the lowest states are too close to rank with confidence.", "The ground state's Fermi level lies less than 0.1 eV above a gap of about 0.3 eV, with 1 electron between them for every 27 atoms. r²SCAN puts ytterbium's filled 4f states too high, which often closes a gap, and then makes its magnetic order unreliable. In that functional the crystal's electrons nearly fill whole bands, so the real one may well be a semiconductor.", "Its moment on Yb probably comes from its 4f states lying too high, since divalent Yb has none."]}, "run_times": {"this_property": ["r²SCAN single point (27 atoms, 3×3×3 k-mesh, spin-polarised, light settings): 32 s on 16 vCPUs (Intel Xeon).", "r²SCAN single point with exchange couplings (27 atoms, 180 k-points, spin-polarised): 89 min on 32 vCPUs (Intel Xeon).", "Together these used 48 vCPU-hours."]}}